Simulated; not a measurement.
{"formula": "Na3Sr3GaP4", "space_group": "P6_3mc", "property": "orbital make-up of the electronic states", "method": {"name": "r²SCAN+rVV10, with Löwdin's projections of the states", "program": "our DFT code", "known_error": "In our tests on 61 crystals, our DFT code and VASP agreed within 0.05 eV on a centre and 1 point on a share nine times in ten, but another choice of orbitals often changes a share by 10 to 60% of itself, and typically moves a centre by 0.1 eV, or by 0.3 for an early metal's d and 0.7 for a metal's p."}, "notes": ["Our DFT code projects the states on free atoms' orbitals, made orthogonal by Löwdin's method, and our own script averages over energy, so counts and shares are approximate.", "A shell's centre is the mean energy of the middle 80% of its filled states, over all its element's atoms, and its marks are the means around their 10% and 90% points. Its count includes its share of the bonds, so a formally empty shell has one too.", "Energies are from the valence-band top, and states are counted down to −17 eV. A shell may have gaps between its marks, so its centre is a mean and needn't be a level. Weight in a distant band can pull a mark far out, and the centre too.", "The shares of the highest filled and the lowest empty state are means over any states that are degenerate with them. Those within 0.3 eV can differ, since a flatter band nearby can outweigh that state.", "The empty d shell of Sr is projected on for the shares, and not for the counts.", "The d shell of Sr is wide enough to take in part of the neighbours' states, so its weight in the filled states can be too high."], "caution": "Some of these results are doubtful; see the notes after them.", "structure": {"cell": {"a": 9.335, "c": 7.356}, "sites": [["Na", "6c", 0.1342, 0.8658, 0], ["Sr", "6c", 0.4775, 0.5225, 0.3311], ["Ga", "2b", "1/3", "2/3", 0.7061], ["P", "2b", "1/3", "2/3", 0.0445], ["P", "6c", 0.1904, 0.8096, 0.6117]], "relaxed_in": "r²SCAN+rVV10", "starting_structure": "a measured one from the Crystallography Open Database"}, "values": {"filled_shells": {"Ga 4s": {"electrons_per_atom": 1.0, "centre_eV": -7.19, "lower_mark_eV": -10.4, "upper_mark_eV": -5.0}, "Ga 4p": {"electrons_per_atom": 2.1, "centre_eV": null, "lower_mark_eV": null, "upper_mark_eV": -1.9}, "P 3p": {"electrons_per_atom": 4.6, "centre_eV": -1.44, "lower_mark_eV": -3.2, "upper_mark_eV": -0.5}}, "shares_within_0.3_eV_of_the_valence_band_top_percent": {"P 3p": 89, "Sr 4d": 7, "the rest": 4}, "shares_within_0.3_eV_of_the_conduction_band_bottom_percent": {"Sr 4d": 20, "P 3p": 13, "Ga 4s": 9, "Ga 4p": 3, "the rest": 55}, "shares_of_the_highest_filled_state_percent": {"P 3p": 93, "Sr 4d": 3, "the rest": 3}, "shares_of_the_lowest_empty_state_percent": {"Sr 4d": 17, "Ga 4s": 9, "P 3p": 8, "Ga 4p": 4, "the rest": 63}}, "ground_state": {"method": "r²SCAN+rVV10", "program": "our DFT code", "energy_above_hull_meV_per_atom": 0, "magnetic_order": "none"}, "notes_on_the_results": {"notes": ["Part of Ga 4p lies far down, among the s bands, which pull its lower mark down to −9.1 eV, and can pull its centre too, which comes out at −4.74 eV, so neither is given as a value.", "The rest of the states lies in shells that aren't named, such as most elements' outer s, or in no orbital, as between the atoms. At the conduction-band bottom it is so large that the named shells are a poor description. Most metals' empty p shells aren't projected on, so their neighbours' counts and shares take in part of that weight.", "The remaining notes are on the crystal's structure and ground state.", "At its size, the gap in r²SCAN+rVV10 is typically 20 to 40% too narrow, by our tests, and can be under half the real one."]}, "run_times": {"this_property": ["Our DFT code, r²SCAN+rVV10 single point with density of states, 2 runs (22 atoms, 36 k-points, 392-point k-mesh for the density of states): 39 to 48 s each on 16 vCPUs (AMD EPYC).", "Of these, the runs added for the analysis of the shells (methods run: r²SCAN+rVV10) used 13 vCPU-minutes.", "Of these, the runs added for the analysis of the band edges (methods run: r²SCAN+rVV10) used 10 vCPU-minutes.", "A calculation may also rest on runs that weren't added for it."]}}